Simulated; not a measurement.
{"formula": "HgS", "space_group": "P3_221", "property": "shifts of the vibrations at Γ with pressure", "method": {"name": "harmonic modes at Γ, from force constants by displacements in r²SCAN+rVV10, in cells with 2% less and more volume, with the shape and atoms relaxed", "program": "The DFT code, with our own scripts for the modes and their slopes", "known_error": "In our tests on 14 insulators without moments, half of 62 measured slopes, all under 10 cm⁻¹ per GPa, were met within 0.4, and nine in ten within 1.1."}, "notes": ["A Grüneisen parameter is −d ln ν/d ln V, and a slope is that times the frequency over the bulk modulus, both at zero pressure and 0 K.", "Under 50 cm⁻¹ neither a Grüneisen parameter nor a slope counts as a value, since a small error in the forces can change them much.", "In our tests, two codes' Grüneisen parameters differed by up to 0.15 for lines above 170 cm⁻¹, and mostly by up to 0.4 for those from 90 to 150, and none under 90 was compared. For a line near 90 cm⁻¹ that pressure softens fast, they were −5.9 and −4.4.", "Polar modes are taken at their transverse frequencies.", "The values leave out spin–orbit coupling.", "The remaining notes are on the crystal's structure and ground state.", "The gap in r²SCAN+rVV10 is typically 20 to 30% too narrow, by our tests."], "structure": {"cell": {"a": 4.161, "c": 9.533}, "sites": [["Hg", "3a", 0.277, 0, "2/3"], ["S", "3b", 0.5075, 0, "1/6"]], "relaxed_in": "r²SCAN+rVV10", "starting_structure": "a measured one from the Crystallography Open Database"}, "values": {"highest_mode_slope_cm-1_per_GPa": -3.6, "highest_mode_gruneisen_parameter": -0.26, "least_gruneisen_parameter_of_modes_from_50_cm-1": -0.81, "modes": [{"frequency_cm-1": 37, "symmetry": "A2", "allowed_in": "infrared", "gruneisen_parameter": null, "slope_cm-1_per_GPa": null, "kinetic_energy_and_motion": "Hg 90%"}, {"frequency_cm-1": 44, "symmetry": "E", "allowed_in": "Raman and infrared", "gruneisen_parameter": null, "slope_cm-1_per_GPa": null, "kinetic_energy_and_motion": "Hg 97%"}, {"frequency_cm-1": 45, "symmetry": "A1", "allowed_in": "Raman", "gruneisen_parameter": null, "slope_cm-1_per_GPa": null, "kinetic_energy_and_motion": "Hg 99%"}, {"frequency_cm-1": 87, "symmetry": "E", "allowed_in": "Raman and infrared", "gruneisen_parameter": 0.1, "slope_cm-1_per_GPa": 0.3, "kinetic_energy_and_motion": "Hg 89%"}, {"frequency_cm-1": 108, "symmetry": "A2", "allowed_in": "infrared", "gruneisen_parameter": 2.2, "slope_cm-1_per_GPa": 9.9, "kinetic_energy_and_motion": "S 96%"}, {"frequency_cm-1": 110, "symmetry": "E", "allowed_in": "Raman and infrared", "gruneisen_parameter": 1.7, "slope_cm-1_per_GPa": 7.8, "kinetic_energy_and_motion": "S 95%"}, {"frequency_cm-1": 256, "symmetry": "A1", "allowed_in": "Raman", "gruneisen_parameter": -0.81, "slope_cm-1_per_GPa": -8.5, "kinetic_energy_and_motion": "S 99%; stretches Hg–S"}, {"frequency_cm-1": 281, "symmetry": "E", "allowed_in": "Raman and infrared", "gruneisen_parameter": -0.55, "slope_cm-1_per_GPa": -6.4, "kinetic_energy_and_motion": "S 89%; stretches Hg–S"}, {"frequency_cm-1": 336, "symmetry": "A2", "allowed_in": "infrared", "gruneisen_parameter": -0.27, "slope_cm-1_per_GPa": -3.7, "kinetic_energy_and_motion": "S 81%, Hg 19%; stretches Hg–S"}, {"frequency_cm-1": 339, "symmetry": "E", "allowed_in": "Raman and infrared", "gruneisen_parameter": -0.26, "slope_cm-1_per_GPa": -3.6, "kinetic_energy_and_motion": "S 88%; stretches Hg–S"}], "bulk_modulus_GPa": 24, "percent_change_of_axes_for_1_percent_of_volume": {"a": 0.4, "c": 0.19}}, "measured": ["The measured highest zone-centre phonon that isn't an LO mode is 342 cm⁻¹, by Raman and infrared spectroscopy (quoted by Cardona et al., arXiv:1007.2210, 2010).", "A measured frequency includes anharmonicity, which a harmonic one leaves out, and a mode that the measurement doesn't see can lie higher.", "Measured: bulk modulus 19.4 GPa (α (cinnabar), 298 K).", "Measured: bulk modulus 19.4 GPa (powder, high-pressure X-ray diffraction to 20 GPa)."], "ground_state": {"method": "r²SCAN+rVV10", "program": "dft", "energy_above_hull_meV_per_atom": 0, "magnetic_order": "none"}, "notes_on_the_results": {"notes": ["A separate calculation of its harmonic spectrum, by frozen waves, found no imaginary mode at its own wavevectors."]}, "run_times": {"this_property": ["r²SCAN+rVV10 relaxation in a fixed cell, 5 runs (6 atoms, 300 k-points): from 5 s (1 step) to 18 s (4 steps) on 16 vCPUs (AMD EPYC), summing to 48 s.", "r²SCAN+rVV10 finite-difference Γ-point phonons with their ground state, 3 runs (6 atoms, 144 k-points): 72 s to 2.2 min each on 16 vCPUs, summing to 5.5 min.", "Together these used 1.7 vCPU-hours."]}}